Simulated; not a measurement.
{"formula": "Mn3(PO4)2", "space_group": "P-1", "property": "refractive index and optical absorption", "method": {"name": "r²SCAN+U by independent particles, moved to HSE06's gap, without excitons, local fields, phonons or spin–orbit coupling", "program": "dft", "known_error": "We have no test on magnets, and in our tests on 54 other crystals with direct gaps over 1.2 eV, it missed the refractive index measured below the gap by 3% on average."}, "notes": ["In a magnet one shift for all transitions is crude, and those within an ion's own shell, which colour many such crystals, are missing.", "The onsets share the error of HSE06's gap. We have no test on such salts of divalent manganese, and in our tests on ten ionic halides without moments, to which it gave 4 to 6 eV, HSE06 was 1.1 to 2.6 eV narrower than the measured band gap.", "The remaining notes are on the crystal's structure and ground state.", "In our tests on oxides of divalent Mn or Ni, the gap in r²SCAN with a U was mostly too narrow, by up to 1.8 eV.", "r²SCAN+U can choose the wrong magnetic order, or give one to a crystal that really has none."], "caution": "The crystal's structure or ground state is in some doubt; see the notes after the results.", "values": {"refractive_index_at_long_wavelengths": 1.7, "electronic_permittivity": 2.89, "refractive_index_at_589_nm": 1.72, "refractive_index_at_589_nm_by_polarisation": {"at 31° from c": 1.7, "at 10° from b": 1.73, "at 45° from a": 1.73}, "birefringence_at_long_wavelengths": 0.034, "birefringence_at_589_nm": 0.036, "abbe_number": 57, "onset_of_direct_absorption_at_1_per_μm_eV": 5.51, "onset_above_band_gap_eV": 0.9, "onset_of_direct_absorption_at_10_per_μm_eV": 6.6, "direct_absorption_at_589_nm_per_μm": 0, "efficiency_of_an_ideal_solar_cell_0.5_μm_thick_by_direct_absorption_percent": 0.0}, "structure": {"cell": {"a": 5.089, "b": 5.285, "c": 6.606, "alpha": 74.77, "beta": 86.2, "gamma": 66.81}, "sites": [["Mn", "1a", 0, 0, 0], ["Mn", "2i", 0.2877, 0.248, 0.3094], ["P", "2i", 0.3573, 0.3681, 0.7809], ["O", "2i", 0.1517, 0.6767, 0.6917], ["O", "2i", 0.2477, 0.2356, 0.9889], ["O", "2i", 0.3416, 0.6393, 0.1813], ["O", "2i", 0.3821, 0.179, 0.6312]], "relaxed_in": "r²SCAN+U (U = 1.7 eV on Mn)", "starting_structure": "a calculated one from the Open Quantum Materials Database"}, "ground_state": {"method": "r²SCAN+U", "program": "dft", "energy_above_hull_meV_per_atom": 17, "magnetic_order": "antiferromagnetic", "kind_of_order_is_decided_in_this_method": false}, "notes_on_the_results": {"notes": ["Every transition is moved up by 1.07 eV, which makes the least direct gap 4.69 eV, as in HSE06. The band gap in HSE06 is 4.61 eV, and without phonons nothing is absorbed between the two.", "The transition across r²SCAN+U's least direct gap is forbidden or nearly so: its Kane energy 2|p|²/m is under 0.01 eV. The first transition at that point whose mean Kane energy is 1 eV or more lies 3.01 eV higher.", "Direct absorption that is under 1 per μm, but can still matter in a thick piece, begins at the least direct gap of 4.69 eV.", "Some polarisation reaches 1 per μm at 5.33 eV, and at 5.80 eV all of them do, a spread of 0.47 eV. The first polarisation lies at 38° from b and the last at 50° from a, 49° apart. In between, the strongest absorption falls back to 2.0 per μm, at 5.75 eV.", "The remaining notes are on the crystal's structure and ground state.", "The crystal lies 17 meV per atom above another structure of this formula, a measured one (COD 1535059) in space group P2_1/c.", "The magnetic order is undecided, since the lowest states are too close to rank with confidence.", "The gap depends on the order: in r²SCAN+U and on the same k-points, another state, with a net moment of 5.0 μB per formula unit, has a gap that is 0.44 eV narrower."]}, "run_times": {"this_property": ["HSE06 single point with band energies (26 atoms, 24 k-points, bands at 4 k-points, spin-polarised): 86 s on 16 vCPUs (Intel Xeon).", "r²SCAN+U single point with independent-particle optics (26 atoms, 160 k-points, 204 bands, k·p interpolation between the k-points, spin-polarised): 4.0 min on 16 vCPUs (Intel Xeon).", "r²SCAN+U single point with independent-particle optics (26 atoms, 160 k-points, 1 k-point for the optics, 73 empty bands, spin-polarised): 1.7 min on 16 vCPUs (Intel Xeon).", "Together these used 1.9 vCPU-hours."]}}